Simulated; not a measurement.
{"series": "H2* + Cl* → HCl* + H* on IrAl(110)", "what_changes": "the layer that covers the face", "about": "These values are gathered from the members' own records, and the series may have further members that aren't given here. A pair of members is compared in the methods that have both. The methods disagree on it if two put it in opposite orders, each by more than any stated margin, and it's otherwise too close to tell if one is within that margin. Signs are counted likewise. A percentage is null where the mean size is within the margin. Agreement between methods doesn't show that they're right.", "quantities": [{"quantity": "the top above the reactants, in eV", "methods_and_checks": ["Plane-wave PAW DFT. rev-vdW-DF2 made the structures and vibrations, from starts that learned potentials proposed, and r²SCAN+rVV10, optB88-vdW and RPBE are single points on those structures. optB88-vdW is close kin to rev-vdW-DF2, so their agreement shows little. RPBE has no dispersion, so it binds large fragments too weakly, to the slab and to each other. A star marks what is adsorbed. Energies are electronic, with no zero-point energy unless they say so. PET-MAD ran with D3 dispersion. A covered cell keeps its whole layer, and no barrier to getting through that is counted. Against 15 barriers of small molecules on Ru, Rh, Ir and NiAl, derived from measurements (three are those of functionals that match molecular beams, one of them RPBE), the mean absolute error was 0.41 eV (46% of the mean size) in rev-vdW-DF2, 0.50 (55%) in r²SCAN+rVV10, 0.35 (39%) in optB88-vdW and 0.16 (18%) in RPBE. On average rev-vdW-DF2 put the 7 from the gas 0.56 eV (77%) too low, the 5 splittings on the surface 0.29 eV (31%) too low and the 3 recombinations 0.28 eV (22%) too high. In rev-vdW-DF2, 29 differences between them of over 0.2 eV (0.87 on average) were 58% off, and 86% had the right sign. So rev-vdW-DF2 missed our pass mark (0.2 eV and 25%, with differences under 50% off and 85% right in sign). RPBE met it. Trends between faces are barely tested. No measured case had a halogen, a precursor or a large ligand, or was on Mo or a silicide. That check is of clean faces. Among spectators only two values were checked, water's binding among O on Ru and CO's barrier to burning among O on Rh (with 0.44 of a layer, against the measured 0.5), and the mean absolute error was 0.18 eV (20% of the mean size) in rev-vdW-DF2, 0.33 (37%) in r²SCAN+rVV10, 0.18 (21%) in optB88-vdW and 0.27 (30%) in RPBE. These are too few for a pass."], "members": [{"member": "none", "note": "On the lowest proposed path DFT couldn't converge this step's saddle, so the barrier is only an estimate, which may be too high or too low.", "r²SCAN+rVV10": 1.35, "optB88-vdW": 1.41, "RPBE": 1.46}, {"member": "Cl*, 8 in the cell, or 7.8 a nm²", "note": "Its own record lists doubts. ", "rev-vdW-DF2": 1.0, "r²SCAN+rVV10": 0.9, "optB88-vdW": 1.1, "RPBE": 1.24}]}]}